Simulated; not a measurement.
{"formula": "Cu2WS4", "space_group": "I-42m", "property": "band gap", "method": {"name": "HSE06, without phonons or spin–orbit coupling, but for the values that name the coupling", "program": "dft", "known_error": "In our tests on nine compounds of Cu with an early transition metal, HSE06 was usually too wide, by 0.3 eV on average, and in two such oxides of Ag it was within 0.25."}, "notes": ["The change that spin–orbit coupling makes to the gap is from HSE06 made self-consistent with it.", "Coordinates of k are in the reciprocal axes of the conventional cell."], "structure": {"cell": {"a": 5.393, "c": 10.12}, "sites": [["Cu", "4c", 0, 0.5, 0], ["W", "2a", 0, 0, 0], ["S", "8i", 0.239, 0.239, 0.1274]], "relaxed_in": "r²SCAN+rVV10", "starting_structure": "a measured one from the Crystallography Open Database"}, "values": {"band_gap_eV": 2.34, "gap_type": "indirect", "valence_top_at": "zone-boundary point k = (0.5, 0.5, 0)", "conduction_bottom_at": "zone-boundary point k = (0, 0, 1)", "least_direct_gap_eV": 2.69, "least_direct_gap_at": "zone-boundary point k = (0.5, 0.5, 0)", "band_gap_with_spin_orbit_eV": 2.32, "least_direct_gap_with_spin_orbit_eV": 2.66}, "measured": ["The measured optical gap is about 2.1 eV, at an unstated temperature, by diffuse reflectance, on a powder, taken here to be of the form with space group I-42m (Wang et al., Advanced Science, 2015).", "A measured optical gap includes the effect of vibrations, which usually narrow it, by as much as 1 eV in the widest gaps. The exciton's binding lowers it too, and only some calculations include that. It can lie above a calculated one where the gap is indirect or forbidden, or where it is read from a Tauc plot, which depends on the kind of transition that is assumed.", "Measured: band gap 2.1 eV (powder, diffuse reflectance)."], "ground_state": {"method": "r²SCAN+rVV10", "program": "dft", "energy_above_hull_meV_per_atom": 39, "band_gap_eV": 1.61, "band_gap_with_spin_orbit_eV": 1.59, "magnetic_order": "none"}, "run_times": {"this_property": ["HSE06 single point with band energies, 2 runs (7 atoms): 12 s (3×3×3 k-mesh, bands at 2 k-points) and 43 s (75 k-points, bands at 5 k-points) on 16 vCPUs (AMD EPYC).", "HSE06+SOC single point with band energies (7 atoms, 3×3×3 k-mesh, bands at 2 k-points): 43 s on 16 vCPUs (AMD EPYC).", "Together these used 26 vCPU-minutes."]}}